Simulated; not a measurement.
{"formula": "CsNaSnI6", "space_group": "P312", "property": "Mössbauer parameters", "of": {"nucleus": "119Sn"}, "method": {"name": "r²SCAN+rVV10", "program": "dft", "known_error": "In our tests its isomer shifts missed 27 measured ones by 0.12 mm/s on average, and its splittings were typically a quarter off, and too large for tin(II)."}, "notes": ["The parameters are for atoms at rest. Velocities are for the γ ray of 23.87 keV. The splitting has the sign of eQVzz, for the excited level's tabulated quadrupole moment Q of −132 mb (Stone, IAEA, INDC(NDS)-0833, 2021).", "The isomer shift is against CaSnO₃ or SnO₂, from the density at the nucleus by a straight line that is fitted to the measured shifts of 27 sites. How well it ranks similar crystals hasn't been tested.", "Spin–orbit coupling is left out, which can move the gradients at and beside Sn and I. In our tests it moved some heavy elements' by next to nothing, and Bi's in Bi₂Se₃ by over half.", "The remaining notes are on the crystal's structure and ground state.", "The gap of a halide in r²SCAN+rVV10 is typically 25 to 35% too narrow, by our tests.", "With spin–orbit coupling a gap in r²SCAN+rVV10 is usually too narrow, so it needn't be nearer the real one than the gap without."], "structure": {"cell": {"a": 7.783, "c": 8.365}, "sites": [["Cs", "1a", 0, 0, 0], ["Na", "1d", "1/3", "2/3", 0.5], ["Sn", "1f", "2/3", "1/3", 0.5], ["I", "6l", 0.3744, 0.025, 0.7011]], "relaxed_in": "r²SCAN+rVV10", "starting_structure": "a calculated one from the Alexandria database"}, "values": {"sites": {"Sn": {"isomer_shift_mm_per_s": 1.42, "quadrupole_splitting_mm_per_s": 0.03, "Vzz_1e21_V_per_m2": -0.41, "asymmetry": 0, "Vzz_axis": "along c"}}}, "ground_state": {"method": "r²SCAN+rVV10", "program": "dft", "energy_above_hull_meV_per_atom": 101, "magnetic_order": "none"}, "notes_on_the_results": {"notes": ["By Löwdin's projections, Sn's valence shell holds 1.32 s and 2.09 p electrons, of which the p orbital along the axis of Vzz holds 0.70 electrons, and the two across it 0.70 each on average. These counts move charge from anions to cations, so they compare only between sites with like neighbours, and to about 0.03 electron. In our tests an imbalance of under 0.2 electron followed the gradient poorly. In a few test crystals an s electron was worth about +3.6 mm/s of shift, and a p electron −0.4."]}, "run_times": {"this_property": ["r²SCAN+rVV10 single point with electric field gradients (9 atoms, 5×5×5 k-mesh): 40 s on 4 vCPUs (Intel Xeon).", "r²SCAN+rVV10 single point (9 atoms, 5×5×5 k-mesh): 50 s on 4 vCPUs (Intel Xeon).", "Together these used 6.0 vCPU-minutes."]}}